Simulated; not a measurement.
{"formula": "SrPdZnSb2", "space_group": "P4/nmm", "property": "Bader charges", "method": {"name": "r²SCAN, with Bader's analysis of the density", "program": "our DFT code", "known_error": "In our tests on over 100 crystals, our DFT code's and VASP's mean charges of an element differed by 0.01 e in the median, and by about 0.3 e at most, in perchlorates, where our DFT code's match a calculation with all the electrons."}, "notes": ["Sites are numbered by element in the order of the structure's list, and are given only where an element's atoms differ by 0.05 e or more.", "A Bader charge is not an oxidation state: in a salt it's usually smaller, and in an alloy it also counts how the atoms share the space.", "Our own script averages the atoms' charges, and gives any maximum of the density on a bond between two like atoms of a non-metal or metalloid to those atoms.", "Electrons between the atoms, as in an electride, count as an atom's unless the density has a maximum there.", "The values leave out spin–orbit coupling."], "structure": {"origin_choice": 2, "cell": {"a": 4.633, "c": 11.296}, "sites": [["Sr", "2c", 0.25, 0.25, 0.2577], ["Pd", "2c", 0.25, 0.25, 0.6298], ["Zn", "2a", 0.75, 0.25, 0], ["Sb", "2b", 0.75, 0.25, 0.5], ["Sb", "2c", 0.25, 0.25, 0.8664]], "relaxed_in": "r²SCAN", "starting_structure": "a calculated one from the Open Quantum Materials Database"}, "values": {"mean_charges_e": {"Sr": 1.45, "Pd": -0.74, "Zn": 0.19, "Sb": -0.45}, "charges_of_unlike_sites_e": {"Sb1": -0.07, "Sb2": -0.83}, "mean_basin_volumes_Å3": {"Sr": 20.2, "Pd": 23.1, "Zn": 18.2, "Sb": 29.8}}, "ground_state": {"method": "r²SCAN", "program": "our DFT code", "energy_above_hull_meV_per_atom": 43, "magnetic_order": "none"}, "run_times": {"this_property": ["Our DFT code, r²SCAN single point with Bader charges (10 atoms, 384 k-points): 31 s on 4 vCPUs (AMD EPYC)."]}}